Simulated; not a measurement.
{"material": "amorphous Ta₀.₈Y₀.₂O₂.₃ on monolayer WS₂", "family": "amorphous insulators on monolayer channels", "design": {"channel": "WS2", "host": "Ta", "guest": "Y", "share": 0.2, "nitrogen": 0}, "what": "band alignment of amorphous Ta₀.₈Y₀.₂O₂.₃ and monolayer WS₂, as the mean of 16 stacks", "method": "A stack is periodic, with one perfect trigonal prismatic sheet of 12 formula units between the two faces of a film of the insulator. The film was melted and quenched alone by the learned potential PET-MAD, with every mass set to 25 u, and four hydrogens on each face, which extra anions balance (two H₂O in an oxide). Restraints kept it within 21 Å, the anions apart, and each hydrogen on an anion near its face. That potential, with D3's dispersion, laid the sheet on the film and set the stack's height. Then r²SCAN+rVV10 relaxed its atoms for up to about eight steps at Γ, and r²SCAN at one other k-point lined up the sheet and the film's middle by the potentials at their atoms. The insulator's edges are medians over 6 cells of the glass alone, which PET-MAD quenched and r²SCAN relaxed. They are from PBE0 with 1/ε∞ of exact exchange, in one snapshot of PET-MAD's zero-point and 300 K vibrations. The sheet is cut from the 2H crystal, as r²SCAN+rVV10 relaxes that. Its edges are the free sheet's in HSE06, each moved as spin–orbit coupling moves r²SCAN's. The code is our DFT code, but for the crystal, the spin–orbit shifts and the glass's ε∞, which are VASP's. The optical permittivity is from r²SCAN in VASP.", "check_against_measurements": {"summary": "This method failed its check, against 20 barriers for holes by photoemission on MoS₂ and WS₂ of one or more layers. A change of insulator was 1.31 eV off (root mean square), where 0.5 was allowed and predicting no change gives 1.28. The values were 1.0 eV off, and the worst, one each of TiO₂ and ZnO, 2.5 eV. Three changes of channel on silica were 0.95 eV off, against 0.57. Six conduction edges by internal photoemission were from 0.4 eV too low to 1.4 eV too high. These figures are from before hydrogen was tethered to the anions in the melt. The channel's gap, which the barrier for electrons subtracts, is unchecked, as are the density, the permittivity and the bonds.", "properties": {}}, "caveats": ["The barriers rest on the dipoles of the film's faces, which the potential and the assumed amount of hydrogen set, and the standard errors leave that out. The potential feels no long-range field, and nothing keeps a film unpolarised. So a stack's barriers are for the film's middle, between faces whose own can differ by 2 eV. An insulator that is grown on a sheet may meet it quite differently, and its screening of the sheet's gap isn't included.", "A stack has a gap if r²SCAN gives it over 0.3 eV at its one k-point. The others are averaged in, and the mean is unsound if they are the majority.", "By our own rule, a cell is partly crystallised if its cations' strongest Bragg peak is over half a perfect crystal's. Glassy ones have 0.15 to 0.4 of it, and some lie between.", "The hybrid's gaps of these glasses can miss those of real films by about 2 eV either way. Silica's is 9.9 eV against a measured 8.9 (Afanas'ev and Stesmans, 2000).", "The quick quench leaves defects in some films, such as molecules of water, or silicon with under four anions."], "percent_of_stacks_with_a_gap": 100.0, "channel_gap_ev": 2.09, "values": {"electron_barrier_ev": 1.006, "hole_barrier_ev": 2.474, "insulator_gap_ev": 5.57, "density_g_cm3": 7.007, "optical_permittivity": 3.989}, "standard_errors_of_sampling": {"electron_barrier_ev": 0.109, "hole_barrier_ev": 0.119, "insulator_gap_ev": 0.098, "density_g_cm3": 0.1, "optical_permittivity": 0.059}, "standard_deviation_between_stacks_ev": 0.395, "with_the_glass_edges_from": {"r2scan": {"electron_barrier_ev": 0.339, "hole_barrier_ev": 1.596}, "hse06": {"electron_barrier_ev": 0.684, "hole_barrier_ev": 2.27}, "dielectric_dependent_pbe0_at_rest": {"electron_barrier_ev": 1.085, "hole_barrier_ev": 2.668}}, "partly_crystallised_but_counted_with_the_rest": {"stacks": "0 of 16", "cells_of_the_glass": "0 of 6"}, "estimate_for_four_sheets": {"how": "No such stack was calculated. Four free sheets' edges are placed by the potentials at their outermost sheet's atoms, in the monolayer's line-up. They are from a 6×6 k-mesh, which can widen the gap by about 0.1 eV.", "electron_barrier_ev": 1.041, "hole_barrier_ev": 2.855, "channel_gap_ev": 1.674}, "definitions": "The barrier for holes is the channel's valence edge less the insulator's, and that for electrons is the insulator's conduction edge less the channel's. By our own rule, the glass's valence edge passes over one filled level for every 20 anions, which in oxides usually puts it 0.2 to 0.7 eV under the highest, and with nitrogen can put it further. Its conduction edge passes over up to as many empty levels that are spread over fewer than ten atoms.", "run_times": ["r²SCAN and HSE06 on the channel in our DFT code, 2 runs (3 to 12 atoms): 22 to 28 s each on 16 vCPUs (AMD EPYC, Intel Xeon).", "melt, quench and vibrations of the glass with PET-MAD, 6 runs (99 atoms): 1,159 to 2,492 s each on 4 vCPUs (AMD EPYC, Intel Xeon).", "r²SCAN relaxation of the glass in our DFT code, 6 runs (99 atoms): 208 to 518 s each on 16 vCPUs (AMD EPYC, Intel Xeon).", "levels of the glass in our DFT code, once with HSE06 and twice with dielectric-dependent PBE0, 6 runs (99 atoms): 199 to 825 s each on 16 vCPUs (AMD EPYC, Intel Xeon).", "melt and quench of the film with PET-MAD, 16 runs (124 atoms): 1,203 to 2,579 s each on 4 vCPUs (AMD EPYC, Intel Xeon).", "relaxation of the sheet on the film with PET-MAD and D3, 16 runs (160 atoms): 367 to 577 s each on 4 vCPUs (AMD EPYC, Intel Xeon).", "r²SCAN+rVV10 relaxation of the stack in our DFT code, 16 runs (160 atoms): 64 to 126 s each on 16 vCPUs (AMD EPYC, Intel Xeon)."]}